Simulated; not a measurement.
{"formula": "SrAg2Al", "space_group": "Pnma", "property": "orbital make-up of the electronic states", "method": {"name": "r²SCAN, with Löwdin's projections of the states", "program": "our DFT code", "known_error": "In our tests on 61 crystals, our DFT code and VASP agreed within 0.05 eV on a centre and 1 point on a share nine times in ten, but another choice of orbitals often changes a share by 10 to 60% of itself, and typically moves a centre by 0.1 eV, or by 0.3 for an early metal's d and 0.7 for a metal's p."}, "notes": ["Our DFT code projects the states on free atoms' orbitals, made orthogonal by Löwdin's method, and our own script averages over energy, so counts and shares are approximate.", "A shell's centre is the mean energy of the middle 80% of its filled states, over all its element's atoms, and its marks are the means around their 10% and 90% points. Its count includes its share of the bonds, so a formally empty shell has one too.", "Energies are from the Fermi level, and states are counted down to −12 eV, or −17 for Al 3p. A shell may have gaps between its marks, so its centre is a mean and needn't be a level. Weight in a distant band can pull a mark far out, and the centre too.", "Densities of states are of both spins, and are converged to about 5%, except beside narrow peaks and in dips. Those at the Fermi level are averaged over about 0.1 eV, so beside a steep edge they take in its tail.", "The rest of the states lies in shells that aren't named, such as most elements' outer s, or in no orbital, as between the atoms. Most metals' empty p shells aren't projected on, so their neighbours' counts and shares take in part of that weight.", "The empty d shell of Sr is projected on for the shares, and not for the counts.", "The d shell of Sr is wide enough to take in part of the neighbours' states, so its weight at the Fermi level can be too high."], "values": {"filled_shells": {"Ag 4d": {"electrons_per_atom": 9.8, "centre_eV": -5.27, "lower_mark_eV": -6.0, "upper_mark_eV": -4.6}, "Al 3p": {"electrons_per_atom": 3.0, "centre_eV": -2.22, "lower_mark_eV": -5.7, "upper_mark_eV": -0.4}}, "states_at_the_fermi_level_per_eV_per_atom": 0.31, "mean_states_per_eV_per_atom_in_ranges_from_the_fermi_level": {"−1.5 to 0 eV": 0.38, "−0.3 to 0 eV": 0.3, "0 to 0.3 eV": 0.32, "0 to 1.5 eV": 0.44}, "shares_at_the_fermi_level_percent": {"Al 3p": 42, "Sr 4d": 30, "Ag 4d": 7, "the rest": 22}, "states_at_the_fermi_level_per_eV_per_atom_of_its_element": {"Sr 4d": 0.37, "Ag 4d": 0.041, "Al 3p": 0.52}}, "structure": {"cell": {"a": 7.986, "b": 7.223, "c": 6.374}, "sites": [["Sr", "4c", 0.024, 0.25, 0.1477], ["Ag", "8d", 0.1689, 0.0564, 0.5827], ["Al", "4c", 0.3657, 0.25, 0.8475]], "relaxed_in": "r²SCAN", "starting_structure": "a calculated one from the Alexandria database"}, "ground_state": {"method": "r²SCAN", "program": "our DFT code", "energy_above_hull_meV_per_atom": 31, "magnetic_order": "none"}, "notes_on_the_results": {"notes": ["Within 1.5 eV of the Fermi level the density of states, per eV and atom and averaged over about 0.1 eV, is highest (0.55) at +0.90 eV. Within 1.5 eV of the Fermi level it is lowest (0.29) at +0.10 eV."]}, "run_times": {"this_property": ["Our DFT code, r²SCAN single point with density of states, 2 runs (16 atoms, 150 k-points, 891-point k-mesh for the density of states): 49 to 60 s each on 16 vCPUs (AMD EPYC).", "Of these, the runs added for the analysis of the shells (methods run: r²SCAN) used 13 vCPU-minutes.", "Of these, the runs added for the analysis of the Fermi level (methods run: r²SCAN) used 16 vCPU-minutes.", "A calculation may also rest on runs that weren't added for it."]}}